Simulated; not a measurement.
{"formula": "As2P", "space_group": "C2/m", "property": "Bader charges", "method": {"name": "r²SCAN+rVV10, with Bader's analysis of the density", "program": "our DFT code", "known_error": "In our tests on over 100 crystals, our DFT code's and VASP's mean charges of an element differed by 0.01 e in the median, and by about 0.3 e at most, in perchlorates, where our DFT code's match a calculation with all the electrons."}, "notes": ["Sites are numbered by element in the order of the structure's list, and are given only where an element's atoms differ by 0.05 e or more.", "A Bader charge is not an oxidation state: in a salt it's usually smaller, and in an alloy it also counts how the atoms share the space.", "Our own script averages the atoms' charges, and gives any maximum of the density on a bond between two like atoms of a non-metal or metalloid to those atoms.", "The remaining notes are on the crystal's structure and ground state.", "The gap in r²SCAN+rVV10 is typically 20 to 30% too narrow, by our tests."], "caution": "The crystal's structure or ground state is in some doubt; see the notes after the results.", "structure": {"cell": {"a": 13.554, "b": 3.495, "c": 7.327, "beta": 117.38}, "sites": [["As", "4i", 0.0669, 0, 0.4279], ["As", "4i", 0.3224, 0, 0.0627], ["P", "4i", 0.3149, 0, 0.3777]], "relaxed_in": "r²SCAN+rVV10", "starting_structure": "a calculated one from the Alexandria database"}, "values": {"mean_charges_e": {"As": 0.1, "P": -0.21}, "charges_of_unlike_sites_e": {"As1": 0.13, "As2": 0.08}, "mean_basin_volumes_Å3": {"As": 26.4, "P": 22.6}}, "ground_state": {"method": "r²SCAN+rVV10", "program": "our DFT code", "energy_above_hull_meV_per_atom": 68, "magnetic_order": "none"}, "notes_on_the_results": {"notes": ["The remaining notes are on the crystal's structure and ground state.", "Another structure of this formula, one from Alexandria in space group Cm, lies 26 meV per atom below the crystal."]}, "run_times": {"this_property": ["Our DFT code, r²SCAN+rVV10 single point with Bader charges (6 atoms, 240 k-points): 19 s on 4 vCPUs (AMD EPYC)."]}}